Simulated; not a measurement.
{"formula": "Fe2NiGe2", "space_group": "Pmma", "property": "plasma frequency and Fermi velocity", "method": {"name": "r²SCAN", "program": "The DFT code and BoltzTraP2 26.3.1", "known_error": "In our tests on 28 metals, its plasma frequencies missed the measured ones by 13% in the median and were mostly too high, most of all in the magnets Fe and FeSn, at 1.7 and 2.6 times the measured."}, "notes": ["BoltzTraP2 interpolated the bands from 6384 irreducible k-points. The sums over the Fermi surface are at 300 K, without spin–orbit coupling. The plasma frequency is Drude's, unscreened. All electrons are taken to have one mean free path λ, which isn't calculated. Correlations that make electrons heavier are left out.", "These are the figures of the magnetic order that is given, and can change much with that order.", "The remaining notes are on the crystal's structure and ground state.", "r²SCAN puts the magnetic metals Cr, Fe and Co too low in energy beside many of their compounds, so one that has been made can seem unstable, most of all where that element is among its competing phases.", "r²SCAN can give a metal moments that are too large, or that the real one lacks, and can choose the wrong order."], "structure": {"cell": {"a": 4.951, "b": 3.947, "c": 6.74}, "sites": [["Fe", "2a", 0, 0, 0], ["Fe", "2e", 0.25, 0, 0.3239], ["Ni", "2d", 0, 0.5, 0.5], ["Ge", "2e", 0.25, 0, 0.6773], ["Ge", "2f", 0.25, 0.5, 0.1296]], "relaxed_in": "r²SCAN", "starting_structure": "a calculated one from the Open Quantum Materials Database"}, "values": {"plasma_frequency_eV": 2.45, "rms_fermi_velocity_1e5_m_per_s": 2.03, "resistivity_times_mean_free_path_1e-16_ohm_m2": 18.3, "lowest_plasma_frequency_eV": 2.22, "highest_plasma_frequency_eV": 2.56, "resistivity_times_mean_free_path_along_best_axis_1e-16_ohm_m2": 15.6, "resistivity_times_mean_free_path_along_worst_axis_1e-16_ohm_m2": 23.9}, "ground_state": {"method": "r²SCAN", "program": "dft", "energy_above_hull_meV_per_atom": 110, "magnetic_order": "antiferromagnetic"}, "notes_on_the_results": {"notes": ["The plasma frequency is 2.56 eV along a, 2.54 along b and 2.22 along c, with a root mean square of 2.45. On their own k-mesh, these sums have 0.73 states per eV and atom at the Fermi level.", "The resistivity times λ is 15.6 × 10⁻¹⁶ Ω m² along a, 17.3 along b and 23.9 along c, with a harmonic mean of 18.3."]}, "run_times": {"this_property": ["r²SCAN single point with band energies, 36 runs (20 atoms, 350 k-points, spin-polarised): from 43 s (bands at 60 k-points) to 2.4 min (bands at 320 k-points) on 16 vCPUs (AMD EPYC), summing to 59 min.", "BoltzTraP2, band interpolation and Boltzmann transport, 5 runs (20 atoms, 18 bands): from 3 s (60 irreducible k-points) to 42 s (2,394 irreducible k-points) on 4 vCPUs (AMD EPYC), summing to 64 s.", "BoltzTraP2, band interpolation and Boltzmann transport (20 atoms, 18 bands, 6,384 irreducible k-points): 2.6 min on 32 vCPUs (AMD EPYC).", "Together these used 17 vCPU-hours."]}}